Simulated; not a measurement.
{"formula": "MgRhF6", "space_group": "C2/m", "property": "refractive index and optical absorption", "method": {"name": "r²SCAN+rVV10 by independent particles, moved to HSE06's gap, without excitons, local fields, phonons or spin–orbit coupling", "program": "dft", "known_error": "We have no test on magnets, and in our tests on 54 other crystals with direct gaps over 1.2 eV, it missed the refractive index measured below the gap by 3% on average."}, "notes": ["The onsets share the error of HSE06's gap. In our one test on a magnet of a 4d or 5d metal HSE06's gap was about 2 eV wider than the measured one, and in 44 magnetic insulators of 3d metals it missed by 0.7 eV on average.", "Coordinates of k are in the reciprocal axes of the conventional cell.", "The remaining notes are on the crystal's structure and ground state.", "Without a U, the gap in r²SCAN+rVV10 of a compound with moments on an open d shell can be several times too narrow.", "r²SCAN+rVV10 can choose the wrong magnetic order, or give one to a crystal that really has none."], "caution": "Some of these results are doubtful; see the notes after them.", "values": {"refractive_index_at_long_wavelengths": 1.76, "electronic_permittivity": 3.08, "refractive_index_at_589_nm": 2.2, "refractive_index_at_589_nm_by_polarisation": {"nearly perpendicular to the ac plane": 1.66, "at 42° from a": 2.28, "at 28° from c": 2.57}, "birefringence_at_long_wavelengths": 0.213, "birefringence_at_589_nm": 0.909, "abbe_number": null, "onset_of_direct_absorption_at_1_per_μm_eV": 2.19, "onset_above_band_gap_eV": 0.0, "onset_of_direct_absorption_at_10_per_μm_eV": 2.2, "direct_absorption_at_589_nm_per_μm": 0, "efficiency_of_an_ideal_solar_cell_0.5_μm_thick_by_direct_absorption_percent": 11.4}, "structure": {"cell": {"a": 4.914, "b": 8.176, "c": 4.915, "beta": 103.54}, "sites": [["Mg", "2a", 0, 0, 0], ["Rh", "2d", 0, 0.5, 0.5], ["F", "4i", 0.2491, 0, 0.7386], ["F", "8j", 0.2378, 0.3476, 0.7469]], "relaxed_in": "r²SCAN+rVV10", "starting_structure": "a calculated one from the Alexandria database"}, "ground_state": {"method": "r²SCAN+rVV10", "program": "dft", "energy_above_hull_meV_per_atom": 47, "magnetic_order": "ferromagnetic", "kind_of_order_is_decided_in_this_method": false}, "notes_on_the_results": {"notes": ["Every transition is moved up by 1.70 eV, which makes the least direct gap 2.19 eV, as in HSE06. That is also its band gap.", "The transition across r²SCAN+rVV10's least direct gap, at a point near k = (0.42, 0.49, −0.31), is weak: its Kane energy 2|p|²/m is 0.02 eV, as a mean over polarisations. No transition at that point up to 3.0 eV higher has a mean Kane energy of 1 eV. But absorption is strong just above that gap, so the transition across the least direct gap doesn't describe the edge.", "Some polarisation reaches 1 per μm at 2.19 eV, and at 2.51 eV all of them do, a spread of 0.32 eV. The first polarisation lies at 26° from c and the last at 41° from b, 90° apart.", "Up to 9 eV, the mean ε₂, smoothed by 0.1 eV, has peaks of 3.2 at 2.3 eV, 2.1 at 4.9 eV and 3.6 at 8.1 eV.", "The mean index doesn't rise from 656 nm to 486, where it is 1.94 and 1.40, so it has no Abbe number.", "Sunlight (AM1.5G) offers 10.9 mA/cm² above the band gap of 2.19 eV, of which a film 500 nm thick on a mirror, with no reflection at its front, absorbs 6.6. With only the radiative loss of a perfect absorber with that gap, a film's efficiency would be 11.4%. That is as uncertain as the absorption near the edge.", "The shift exceeds the gap that it corrects, so the strength of the absorption near the edge is uncertain. Where that absorption is strong, the index is uncertain too, even at long wavelengths. In a magnet one shift for all transitions is crude, and those within an ion's own shell, which colour many such crystals, are missing. Its magnetic order, with its orbitals, has less symmetry than the given structure, and so adds to any difference between polarisations. Domains, or warmth, would average that part out. Local fields would lower the index and the absorption most for light polarised perpendicular to its layers. In our tests on four layered semiconductors, that index less the one within the layers was 0.2 to 0.6 too high, so a large birefringence may be half the real one, and a small one many times too small or of the wrong sign.", "The remaining notes are on the crystal's structure and ground state.", "The crystal lies 47 meV per atom above another structure of this formula, one from the Materials Project in space group R-3.", "The magnetic order is undecided, since an order that lay near or below parallel spins in rougher runs has no final run on this structure.", "A distortion to a lower symmetry strains the crystal by up to 0.8% and shifts atoms by up to 0.01 Å, which is averaged out in the structure that is given.", "The ground state leaves out spin–orbit coupling, which is strong on Rh, and can change or remove the moments, and with them the order and any gap."]}, "run_times": {"this_property": ["HSE06 single point with band energies (8 atoms, 100 k-points, bands at 11 k-points, spin-polarised): 34 s on 16 vCPUs (AMD EPYC).", "r²SCAN+rVV10 single point with independent-particle optics (8 atoms, 448 k-points, 224-point k-mesh for the optics, 63 bands, k·p interpolation between the k-points, spin-polarised): 29 s on 16 vCPUs (AMD EPYC).", "r²SCAN+rVV10 single point with independent-particle optics (8 atoms, 448 k-points, 1 k-point for the optics, 15 empty bands, spin-polarised): 39 s on 16 vCPUs (AMD EPYC).", "Together these used 27 vCPU-minutes."]}}